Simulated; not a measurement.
{"formula": "InAsSe", "space_group": "Pnma", "property": "orbital make-up of the electronic states", "method": {"name": "r²SCAN+rVV10, with Löwdin's projections of the states", "program": "our DFT code", "known_error": "In our tests on 61 crystals, our DFT code and VASP agreed within 0.05 eV on a centre and 1 point on a share nine times in ten, but another choice of orbitals often changes a share by 10 to 60% of itself, and typically moves a centre by 0.1 eV, or by 0.3 for an early metal's d and 0.7 for a metal's p."}, "notes": ["Our DFT code projects the states on free atoms' orbitals, made orthogonal by Löwdin's method, and our own script averages over energy, so counts and shares are approximate.", "A shell's centre is the mean energy of the middle 80% of its filled states, over all its element's atoms, and its marks are the means around their 10% and 90% points. Its count includes its share of the bonds, so a formally empty shell has one too.", "Energies are from the valence-band top, and states are counted down to −17 eV. A shell may have gaps between its marks, so its centre is a mean and needn't be a level. Weight in a distant band can pull a mark far out, and the centre too.", "The shares of the highest filled and the lowest empty state are means over any states that are degenerate with them. Those within 0.3 eV can differ, since a flatter band nearby can outweigh that state.", "The rest of the states lies in shells that aren't named, such as most elements' outer s, or in no orbital, as between the atoms.", "These states are calculated without spin–orbit coupling, which would split In 5p and Se 4p."], "caution": "The crystal's structure or ground state is in some doubt; see the notes after the results.", "structure": {"cell": {"a": 7.493, "b": 3.896, "c": 11}, "sites": [["In", "4c", 0.1605, 0.25, 0.0847], ["As", "4c", 0.0075, 0.25, 0.4242], ["Se", "4c", 0.0492, 0.25, 0.8461]], "relaxed_in": "r²SCAN+rVV10", "starting_structure": "a calculated one from the Alexandria database"}, "values": {"filled_shells": {"In 5s": {"electrons_per_atom": 1.1, "centre_eV": -5.67, "lower_mark_eV": -11.6, "upper_mark_eV": -2.4}, "In 5p": {"electrons_per_atom": 1.6, "centre_eV": null, "lower_mark_eV": null, "upper_mark_eV": -1.5}, "As 4s": {"electrons_per_atom": 1.7, "centre_eV": -10.01, "lower_mark_eV": -12.6, "upper_mark_eV": -4.2}, "As 4p": {"electrons_per_atom": 3.3, "centre_eV": -2.59, "lower_mark_eV": -6.8, "upper_mark_eV": -0.7}, "Se 4p": {"electrons_per_atom": 4.5, "centre_eV": -2.7, "lower_mark_eV": -5.5, "upper_mark_eV": -1.1}}, "shares_within_0.3_eV_of_the_valence_band_top_percent": {"As 4p": 55, "Se 4p": 26, "As 4s": 8, "In 5p": 6, "In 5s": 2, "the rest": 3}, "shares_within_0.3_eV_of_the_conduction_band_bottom_percent": {"As 4p": 53, "In 5p": 12, "As 4s": 12, "Se 4p": 6, "In 5s": 6, "the rest": 11}, "shares_of_the_highest_filled_state_percent": {"As 4p": 55, "Se 4p": 26, "As 4s": 9, "In 5p": 6, "In 5s": 1, "the rest": 3}, "shares_of_the_lowest_empty_state_percent": {"As 4p": 56, "In 5p": 13, "As 4s": 12, "In 5s": 5, "Se 4p": 2, "the rest": 12}}, "ground_state": {"method": "r²SCAN+rVV10", "program": "our DFT code", "energy_above_hull_meV_per_atom": 41, "magnetic_order": "none"}, "notes_on_the_results": {"notes": ["Part of In 5p lies far down, among the s bands, which pull its lower mark down to −12.9 eV, and can pull its centre too, which comes out at −5.43 eV, so neither is given as a value.", "The remaining notes are on the crystal's structure and ground state.", "At its size, the gap in r²SCAN+rVV10 is typically 20 to 40% too narrow, by our tests, and can be under half the real one."]}, "run_times": {"this_property": ["Our DFT code, r²SCAN+rVV10 single point with density of states (12 atoms, 96 k-points, 560-point k-mesh for the density of states): 27 s on 16 vCPUs (AMD EPYC)."]}}